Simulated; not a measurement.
{"formula": "Rb2MgNp2Se6", "space_group": "C2/m", "property": "Bader charges", "method": {"name": "r²SCAN+rVV10, with Bader's analysis of the density", "program": "our DFT code", "known_error": "In our tests on over 100 crystals, our DFT code's and VASP's mean charges of an element differed by 0.01 e in the median, and by about 0.3 e at most, in perchlorates, where our DFT code's match a calculation with all the electrons."}, "notes": ["A Bader charge is not an oxidation state: in a salt it's usually smaller, and in an alloy it also counts how the atoms share the space.", "Our own script averages the atoms' charges, and gives any maximum of the density on a bond between two like atoms of a non-metal or metalloid to those atoms.", "The values leave out spin–orbit coupling.", "The remaining notes are on the crystal's structure and ground state.", "A partly filled 5f shell has several states in r²SCAN, and a calculation can end in one that is up to 0.1 eV per atom above the lowest, with another gap and another ranking of the magnetic orders.", "The ground state's moments on neptunium are the spins alone, without the orbital moments that spin–orbit coupling brings. The real moments on neptunium, and their order, may be quite different, or they may vanish.", "r²SCAN puts the filled 5f levels of neptunium too high and the empty ones too low, so the real gap may be much wider than r²SCAN's.", "With spin–orbit coupling a gap in r²SCAN+rVV10 is usually too narrow, so it needn't be nearer the real one than the gap without.", "r²SCAN+rVV10 can choose the wrong magnetic order, or give one to a crystal that really has none."], "caution": "The crystal's structure or ground state is in some doubt; see the notes after the results.", "values": {"mean_charges_e": {"Rb": 0.81, "Mg": 1.69, "Np": 1.93, "Se": -1.19}, "mean_basin_volumes_Å3": {"Rb": 29.2, "Mg": 6.5, "Np": 20.2, "Se": 38.5}}, "structure": {"cell": {"a": 7.114, "b": 12.292, "c": 8.382, "beta": 106.24}, "sites": [["Rb", "4g", 0, 0.1656, 0], ["Mg", "2c", 0, 0, 0.5], ["Np", "4h", 0, 0.3334, 0.5], ["Se", "4i", 0.267, 0, 0.3099], ["Se", "8j", 0.2293, 0.1656, 0.6913]], "relaxed_in": "r²SCAN+rVV10", "starting_structure": "a calculated one from the Alexandria database"}, "ground_state": {"method": "r²SCAN+rVV10", "program": "our DFT code", "energy_above_hull_meV_per_atom": 18, "magnetic_order": "antiferromagnetic"}, "notes_on_the_results": {"notes": ["The basins leave out 4% of the cell, where the density is under 0.001 electrons per bohr³.", "The remaining notes are on the crystal's structure and ground state.", "The ground state's band edges weren't searched for again with spin–orbit coupling, so its gap with that may be too wide."]}, "run_times": {"this_property": ["Our DFT code, r²SCAN+rVV10 single point with Bader charges (22 atoms, 54 k-points, spin-polarised): 4.2 min on 16 vCPUs (Intel Xeon)."]}}